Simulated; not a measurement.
{"material": "amorphous Sb₅₅As₉Se₁₉Te₁₇", "family": "selector and phase-change alloys", "design": {"base": "Sb", "second": "Se", "second_percent": 19, "third": "As", "third_percent": 9, "fourth": "Te", "fourth_percent": 17}, "nominal_atomic_percent": {"As": 9.0, "Sb": 55.0, "Se": 19.0, "Te": 17.0}, "method": "One cell of this glass, which learned potentials quenched from the melt and DFT then relaxed. One cell's values scatter about the glass's. The melts were cooled under a load, which was chosen to bring six trial glasses near their measured densities. So fast a quench leaves more disorder than a real glass has, and the composition may really crystallise or unmix. VASP then calculated the cells in r²SCAN+rVV10 at one k-point, without spin. A cell counts as relaxed if no force is over 0.15 eV/Å. A learned potential proposes how the ions follow a strain or a field, and directions in which it slides are pinned. That can leave one cell's modulus a fifth too high. The moduli are Voigt's averages, an upper bound. Neighbours are counted within 0.4 Å of the sum of their covalent radii but not across four-membered rings, and their means are over the atoms. The mean bond length averages each kind of bond's median. The formation energy is from the elements' crystals and molecules, whose runs had their own cutoff and k-meshes, with no correction. The electrons' responses are plain r²SCAN's. The spectrum is of independent electrons on a finer mesh, with the empty bands raised by HSE06's shift. Tauc's line is fitted where α is 100,000 to 400,000 per cm. The index is at 1550 nm, from that spectrum alone. The index leaves out the defects' absorption, below the Tauc gap or under 0.25 eV in r²SCAN. A nearly gapless cell's index can be a fifth from the others'.", "check_against_measurements": {"summary": "Against measurements on chalcogenide films and glasses, this method's mean error, and its root-mean-square error in a change, were: density 3% low and 4% (32 cases, and 1 with no value); Young's modulus 14% low and 20% (32 cases); index 7% high and 11% (18 cases); dielectric constant κ 4% high and 24% (8 cases, and 2 with no value); Tauc gap 22% low and 29% (27 cases). Over amorphous materials of all sorts, they were 1% high and 2% for 50 bond lengths, and 1% high and 13% for 53 coordination numbers. Between like materials the Tauc gap did no better than predicting no change. There were too few cases to judge dielectric constant κ. No formation energy or thermal conductivity was compared.", "properties": {"density": {"bar": "met", "least_change_taken_as_resolved": "10%"}, "Young's modulus": {"bar": "missed, with an error in a change of 20%, against a bar of 13% and 44% for predicting no change", "least_change_taken_as_resolved": "22%"}, "refractive index": {"bar": "missed, with an error in a change of 11%, against a bar of 3.5% and 22% for predicting no change", "least_change_taken_as_resolved": "13%"}, "mean bond length": {"bar": "missed, with an error in a change of 2.7% among films, against a bar of 2% and 22% for predicting no change", "least_change_taken_as_resolved": "4%"}, "mean coordination number": {"bar": "missed, with an error in a change of 13% (15% among films), against a bar of 10% and 69% for predicting no change", "least_change_taken_as_resolved": "17%"}}, "failed": {"Tauc gap, between like materials": "an error in a change of 29%, against a bar of 9% and 24% for predicting no change"}}, "atoms_in_the_cell": {"As": 9, "Sb": 55, "Se": 19, "Te": 17}, "density_g_per_cm3": 5.571, "youngs_modulus_gpa": 18.199, "mean_coordination": 2.8, "mean_bond_length_angstrom": 2.782, "formation_energy_ev_per_atom": 0.01, "bulk_modulus_gpa": 17.385, "shear_modulus_gpa": 6.865, "failures": [], "structure_from_the_learned_potential": {"cubic_cell_side_angstrom": 14.628, "positions_angstrom": {"As": [[0.083, 4.994, 0.696], [10.053, 2.94, 5.778], [5.192, 11.518, 0.853], [13.204, 8.091, 8.968], [9.228, 5.724, 0.235], [5.355, 9.02, 1.151], [7.986, 3.81, 1.104], [12.743, 4.328, 7.768], [13.931, 8.735, 1.943]], "Sb": [[13.838, 11.675, 8.594], [3.744, 2.706, 0.768], [11.426, 4.431, 13.893], [5.004, 11.928, 9.386], [11.379, 7.979, 2.354], [13.628, 5.634, 9.999], [8.082, 10.086, 4.285], [14.538, 9.733, 10.676], [1.514, 4.126, 13.212], [4.327, 7.963, 7.444], [0.093, 0.326, 14.44], [13.403, 11.073, 0.619], [0.664, 2.359, 2.863], [6.172, 3.105, 13.859], [12.175, 9.861, 12.321], [12.385, 13.627, 3.227], [0.24, 2.976, 6.654], [7.628, 1.866, 5.9], [12.971, 6.656, 6.364], [4.054, 14.103, 12.174], [5.83, 2.048, 9.125], [1.752, 2.937, 9.483], [9.747, 4.476, 7.984], [7.828, 12.097, 1.127], [8.012, 5.993, 12.511], [7.998, 9.09, 1.4], [4.438, 5.914, 10.993], [2.453, 5.974, 1.549], [6.09, 4.386, 6.087], [1.525, 7.629, 3.768], [10.364, 13.179, 6.332], [7.83, 11.39, 9.439], [1.102, 13.704, 12.033], [4.974, 2.916, 3.414], [10.835, 8.396, 10.143], [4.035, 14.462, 0.399], [4.892, 9.501, 3.744], [2.023, 11.232, 6.249], [2.685, 0.092, 7.946], [9.84, 4.267, 3.455], [7.41, 12.992, 3.929], [1.762, 6.67, 11.695], [10.302, 0.764, 0.01], [11.548, 0.759, 7.769], [14.148, 7.416, 14.275], [1.206, 12.704, 1.327], [7.959, 11.969, 12.296], [6.189, 5.4, 2.283], [7.563, 8.593, 9.905], [10.959, 9.692, 4.658], [3.876, 0.255, 5.163], [4.967, 10.678, 6.701], [6.898, 0.382, 0.221], [11.107, 12.386, 11.339], [13.078, 14.083, 9.999]], "Se": [[1.631, 0.08, 3.79], [2.085, 12.298, 8.802], [0.081, 0.493, 7.465], [4.144, 7.104, 4.532], [10.22, 2.469, 12.679], [11.219, 11.477, 2.24], [13.328, 2.403, 4.603], [1.654, 5.526, 9.004], [2.085, 7.968, 14.17], [7.208, 1.473, 3.272], [12.814, 12.61, 5.577], [2.332, 10.101, 3.358], [7.159, 5.097, 8.382], [4.737, 12.787, 3.766], [4.083, 2.94, 7.422], [7.641, 9.535, 6.853], [12.354, 13.83, 13.894], [5.757, 14.167, 8.128], [10.14, 14.615, 3.948]], "Te": [[3.947, 2.638, 11.351], [9.37, 1.855, 9.144], [4.652, 8.746, 10.296], [5.084, 11.369, 12.839], [10.31, 7.505, 6.657], [10.968, 11.161, 8.695], [1.598, 8.67, 7.331], [7.918, 6.261, 4.379], [11.801, 2.504, 1.593], [2.196, 4.344, 4.156], [1.43, 11.222, 13.413], [8.268, 8.787, 12.78], [14.339, 2.675, 11.549], [7.533, 0.102, 12.09], [12.408, 5.614, 3.583], [10.793, 5.621, 11.112], [5.285, 6.177, 13.643]]}}, "structure_relaxed_by_dft": {"cubic_cell_side_angstrom": 14.874, "positions_angstrom": {"As": [[0.146, 5.191, 0.558], [9.985, 2.888, 5.578], [5.535, 11.422, 1.238], [13.421, 8.178, 8.898], [9.119, 5.865, 0.501], [6.086, 9.026, 1.666], [8.206, 3.781, 1.5], [13.069, 4.159, 7.886], [14.251, 8.97, 1.722]], "Sb": [[14.143, 11.692, 8.401], [3.692, 2.754, 0.697], [11.378, 4.725, 14.308], [5.172, 12.13, 9.794], [11.955, 7.825, 2.491], [13.724, 5.714, 10.061], [9.12, 10.476, 4.99], [14.632, 9.871, 10.635], [1.529, 4.307, 13.288], [4.546, 8.275, 7.744], [14.325, 0.433, 0.117], [13.386, 11.156, 0.338], [0.515, 2.331, 3.046], [6.216, 2.968, 14.152], [12.133, 10.148, 12.081], [12.664, 13.811, 3.191], [0.481, 3.008, 6.981], [7.539, 2.004, 5.982], [13.531, 6.361, 6.36], [3.28, 14.51, 12.445], [6.108, 1.907, 9.638], [1.885, 3.047, 9.637], [9.98, 4.31, 7.884], [8.044, 12.389, 1.575], [7.888, 5.837, 12.986], [8.632, 9.604, 2.205], [4.571, 6.066, 11.227], [2.439, 6.276, 1.452], [6.034, 4.525, 6.277], [1.485, 7.97, 3.629], [10.435, 13.502, 6.237], [7.955, 11.563, 10.038], [0.449, 0.092, 12.304], [4.683, 2.988, 3.431], [10.969, 8.497, 9.97], [3.767, 14.748, 0.393], [4.922, 9.529, 4.013], [2.442, 11.507, 6.499], [2.624, 0.061, 8.195], [9.868, 4.647, 3.549], [7.324, 13.59, 4.201], [1.827, 6.765, 11.69], [10.196, 1.13, 0.136], [11.859, 0.727, 7.663], [14.472, 7.576, 14.336], [0.827, 12.82, 0.921], [8.047, 11.887, 12.887], [6.123, 5.301, 2.303], [7.79, 8.709, 10.072], [11.849, 9.348, 5.0], [3.848, 0.38, 5.436], [5.319, 11.029, 7.079], [6.651, 0.264, 0.139], [11.129, 12.58, 10.863], [13.341, 14.146, 9.736]], "Se": [[1.895, 0.196, 3.721], [2.066, 12.484, 8.926], [0.219, 0.42, 7.163], [3.986, 7.195, 4.588], [10.178, 2.827, 13.007], [11.587, 11.666, 2.119], [13.558, 2.343, 4.786], [1.706, 5.603, 9.159], [2.122, 8.204, 14.239], [7.232, 1.265, 3.452], [12.831, 12.72, 5.54], [2.615, 10.258, 3.007], [7.461, 5.124, 8.358], [4.735, 13.165, 4.096], [4.301, 2.891, 8.01], [8.044, 8.976, 6.716], [12.06, 14.337, 14.085], [5.721, 14.382, 8.501], [10.411, 14.854, 3.744]], "Te": [[4.348, 2.572, 11.836], [9.828, 1.81, 9.28], [4.703, 8.871, 10.566], [5.342, 11.431, 13.512], [10.818, 7.213, 6.555], [11.244, 11.265, 8.317], [1.817, 8.917, 7.344], [7.604, 6.314, 4.496], [11.835, 2.863, 1.674], [2.241, 4.437, 4.003], [1.511, 12.113, 13.115], [8.589, 8.585, 12.805], [14.432, 2.955, 11.761], [7.673, 14.685, 12.429], [13.305, 5.589, 3.557], [10.955, 5.86, 11.125], [5.255, 6.429, 13.908]]}}, "run_times": ["melt and quench on a learned NEP in LAMMPS, and an anneal on PET-MAD-S 1.6, 6 runs (100 atoms): 1,033 to 1,363 s each on 4 vCPUs (AMD EPYC).", "r²SCAN+rVV10 relaxation in VASP, 6 runs (100 atoms): 889 to 2,038 s each on 16 vCPUs (AMD EPYC, Intel Xeon).", "r²SCAN response to a field in VASP, with no result, 3 runs: 78 to 8,505 s each on 16 vCPUs (AMD EPYC).", "r²SCAN+rVV10 elastic constants in VASP, 6 runs (100 atoms): 782 to 1,693 s each on 16 vCPUs (AMD EPYC, Intel Xeon).", "HSE06 levels in VASP, 4 runs (100 atoms): 207 to 260 s each on 16 vCPUs (AMD EPYC).", "r²SCAN optical spectrum in VASP, 4 runs (100 atoms): 599 to 1,448 s each on 16 vCPUs (AMD EPYC, Intel Xeon).", "r²SCAN response to a field in VASP (100 atoms): 5,285 s on 16 vCPUs (AMD EPYC)."]}